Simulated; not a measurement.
{"formula": "ZrFe4Pt", "space_group": "F-43m", "property": "magnetic moments under pressure", "method": {"name": "r²SCAN, from cells of slightly less and more volume with the shape and atoms relaxed, at 0 K", "program": "dft", "known_error": "In our tests of r²SCAN on three strongly magnetic metals, the net moment's fall with pressure was within 12% of the measured one in two of them, but three times too small in YFe₂, and in 29 crystals whose d ln m/d ln V was 1 or more, another meta-GGA found no magnetic order in half, and typically differed by a factor of two in the rest."}, "notes": ["The values leave out spin–orbit coupling.", "The remaining notes are on the crystal's structure and ground state.", "r²SCAN puts the magnetic metals Cr, Fe and Co too low in energy beside many of their compounds, so one that has been made can seem unstable, most of all where that element is among its competing phases.", "r²SCAN can give a metal moments that are too large, or that the real one lacks, and can choose the wrong order."], "values": {"log_moment_slope_with_log_volume": 0.79, "hydrostatic_bulk_modulus_GPa": 170}, "structure": {"cell": {"a": 6.919}, "sites": [["Zr", "4a", 0, 0, 0], ["Fe", "16e", 0.6246, 0.6246, 0.6246], ["Pt", "4c", 0.25, 0.25, 0.25]], "relaxed_in": "r²SCAN", "starting_structure": "a calculated one from the Alexandria database"}, "ground_state": {"method": "r²SCAN", "program": "dft", "energy_above_hull_meV_per_atom": 116, "magnetic_order": "ferromagnetic"}, "notes_on_the_results": {"notes": ["With 2% less and more volume (steps of 0.02 in ln V), and the shape and atoms relaxed, in the same magnetic order, the pressure changes by +3.56 and −3.26 GPa, which is a bulk modulus of 170 GPa.", "The integral of the spin density's size, which is 2.09 μB per atom, changes by −1.62% when squeezed and by +1.56% when stretched, so d ln m/d ln V is 0.79. The net moment changes by −0.129 and +0.127 μB per formula unit."]}, "run_times": {"this_property": ["r²SCAN relaxation in a fixed cell, 3 runs (6 atoms, 10×10×10 k-mesh, spin-polarised, 3 steps): 8 to 16 s each on 16 vCPUs (Intel Xeon), summing to 35 s."]}}